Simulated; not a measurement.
{"formula": "Ba3MnTi2O9", "space_group": "P-3m1", "property": "refractive index and optical absorption", "method": {"name": "r²SCAN+U by independent particles, moved to HSE06's gap, without excitons, local fields, phonons or spin–orbit coupling", "program": "dft", "known_error": "We have no test on magnets, and in our tests on 54 other crystals with direct gaps over 1.2 eV, it missed the refractive index measured below the gap by 3% on average."}, "notes": ["In a magnet one shift for all transitions is crude, and those within an ion's own shell, which colour many such crystals, are missing.", "The onsets share the error of HSE06's gap. In our tests on 44 magnetic insulators of 3d metals, HSE06 missed the measured gap, mostly an edge of absorption, by 0.7 eV on average, and was usually too wide.", "The remaining notes are on the crystal's structure and ground state.", "In our tests on oxides, the gap in r²SCAN with a U missed measured ones by 0.5 eV on average, and was about as often too wide as too narrow.", "r²SCAN+U can choose the wrong magnetic order, or give one to a crystal that really has none."], "caution": "Some of these results are doubtful; see the notes after them.", "values": {"refractive_index_at_long_wavelengths": 2.38, "electronic_permittivity": 5.67, "refractive_index_at_589_nm": 2.53, "refractive_index_at_589_nm_by_polarisation": {"across c": 2.52, "along c": 2.53}, "birefringence_at_long_wavelengths": 0.002, "birefringence_at_589_nm": 0.004, "abbe_number": 11, "onset_of_direct_absorption_at_1_per_μm_eV": 3.09, "onset_above_band_gap_eV": 0.19, "onset_of_direct_absorption_at_10_per_μm_eV": 3.23, "direct_absorption_at_589_nm_per_μm": 0, "efficiency_of_an_ideal_solar_cell_0.5_μm_thick_by_direct_absorption_percent": 3.4}, "structure": {"cell": {"a": 5.607, "c": 6.868}, "sites": [["Ba", "1a", 0, 0, 0], ["Ba", "2d", "1/3", "2/3", 0.3359], ["Mn", "1b", 0, 0, 0.5], ["Ti", "2d", "1/3", "2/3", 0.8313], ["O", "3e", 0.5, 0, 0], ["O", "6i", 0.1643, 0.8357, 0.6641]], "relaxed_in": "r²SCAN+U (U = 1.7 eV on Mn and 1.4 eV on Ti)", "starting_structure": "a calculated one from the Alexandria database"}, "ground_state": {"method": "r²SCAN+U", "program": "dft", "energy_above_hull_meV_per_atom": 43, "magnetic_order": "antiferromagnetic"}, "notes_on_the_results": {"notes": ["Every transition is moved up by 1.07 eV, which makes the least direct gap 3.01 eV, as in HSE06. The band gap in HSE06 is 2.90 eV, and without phonons nothing is absorbed between the two.", "The transition across r²SCAN+U's least direct gap is forbidden or nearly so: its Kane energy 2|p|²/m is under 0.01 eV. The first transition at that point whose mean Kane energy is 1 eV or more lies 0.82 eV higher.", "The polarisations' onsets lie close together: their spread, from where one reaches 1 per μm to where all do, is 0.02 eV.", "Up to 10 eV, the mean ε₂, smoothed by 0.1 eV, has peaks of 8.9 at 5.3 eV and 3.1 at 7.6 eV.", "Sunlight (AM1.5G) offers 2.4 mA/cm² above the band gap of 2.90 eV, of which a film 500 nm thick on a mirror, with no reflection at its front, absorbs 1.4 by direct transitions. With only the radiative loss of a perfect absorber with that gap, a film's efficiency would be 3.4%.", "The order of its spins splits polarisations that the given structure makes alike, so the spread of the onsets is unsure, and the birefringence may owe something to that order."]}, "run_times": {"this_property": ["HSE06 single point with band energies (30 atoms, 18 k-points, bands at 10 k-points, spin-polarised): 1.9 min on 16 vCPUs (AMD EPYC).", "r²SCAN+U single point with independent-particle optics (30 atoms, 144 k-points, 267 bands, k·p interpolation between the k-points, spin-polarised): 4.3 min on 16 vCPUs (Intel Xeon).", "r²SCAN+U single point with independent-particle optics (30 atoms, 144 k-points, 1 k-point for the optics, 102 empty bands, spin-polarised): 85 s on 16 vCPUs (AMD EPYC).", "Together these used 2.0 vCPU-hours."]}}